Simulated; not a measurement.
{"formula": "C22H18CoN2O10", "space_group": "P-1", "property": "relaxed structure and formation energy", "method": {"name": "r²SCAN+rVV10", "program": "dft", "known_error": "On molecular and organic crystals with hydrogen in our tests, none with a Hubbard U, it put 14 formation energies 0.1 eV per atom below their measured enthalpies, and made volumes 5% too small, on average. Its competing phases and elements may have used one too. Put on one zero, their energies agreed within 0.13 meV per atom in nine of ten, but about one magnetic run in fifty ended in another state."}, "notes": ["The hull is built from a list of measured and predicted phases of these elements, in the same method. Most of those were relaxed by a learned potential and then loosely by DFT, which in a few left the potential's cell as it was.", "In our tests the cohesive energies of 22 transition metals missed by 0.4 eV per atom on average, and a compound carries its elements' errors in proportion.", "The formation energy leaves out zero-point energy, which matters with so much hydrogen.", "An organic compound can lie far above the hull and still keep, since its bonds change only over high barriers.", "The groups are judged by their atoms' distances, and leave out bonds to metals.", "A label such as H1 counts that element's sites, in the structure's order.", "The formation energy is relative to N₂ molecules, H₂ molecules, ferromagnetic fcc Co (lower in r²SCAN+rVV10 than its usual form), graphite and O₂ molecules.", "Our list of phases has no other structure of this formula, so none was compared.", "Without a U, the gap in r²SCAN+rVV10 of a compound with moments on an open d shell can be several times too narrow.", "r²SCAN+rVV10 can choose the wrong magnetic order, or give one to a crystal that really has none."], "caution": "Some of these results are doubtful; see the notes after them.", "values": {"formation_energy_eV_per_atom": -0.423, "energy_above_hull_meV_per_atom": 185, "cohesive_energy_eV_per_atom": 5.23, "band_gap_eV": 1.42, "gap_is_direct": false, "least_direct_gap_eV": 1.47, "density_g_per_cm3": 1.86, "volume_Å3_per_atom": 8.9, "magnetic_order": "ferromagnetic", "kind_of_order_is_decided_in_this_method": false, "net_moment_μB_per_formula_unit": 3.0, "covalent_groups_of_non_metals_per_formula_unit": {"C12H10N2": 1, "H2O": 2, "C10H4O8": 1}, "dimensions_of_bonding": 2, "is_polar": false, "nearest_neighbours_Å": {"H–O": 0.98, "H–C": 1.08, "C–O": 1.23, "C–C": 1.34, "N–C": 1.34, "Co–O": 2.07}, "neighbours": {"N": "2 C at 1.34 and 1.35 Å (117° apart) and 1 Co at 2.12 Å", "H1, H2, H3, H4, H5 and H8": "1 C at 1.08 to 1.09 Å", "H6 and H9": "1 O at 0.98 to 1.01 Å, facing 1 O at 1.54 to 1.70 Å (O–H···O 171 to 174°)", "H7": "1 O at 0.98 Å, facing 1 O at 1.81 Å (O–H···O 162°)", "Co": "4 O (2 at 2.07 and 2 at 2.13 Å) and 2 N at 2.12 Å [CoO₄N₂ octahedron, angles 85 to 95°]", "C1, C4, C6 and C9": "1 H at 1.08 to 1.09 Å and 2 C at 1.34 to 1.45 Å (C–C–C 120 to 125°)", "C2, C8 and C10": "3 C at 1.39 to 1.52 Å", "C3 and C5": "1 H at 1.08 Å, 1 N at 1.34 to 1.35 Å and 1 C at 1.38 Å (N–C–C 123 to 124°)", "C7 and C11": "2 O at 1.23 to 1.31 Å (124 to 126° apart) and 1 C at 1.49 to 1.52 Å", "O1": "1 C at 1.25 Å and 1 Co at 2.13 Å (C–O–Co 139°)", "O2": "2 H at 0.98 Å (107° apart) and 1 Co at 2.07 Å", "O3": "1 H at 1.01 Å and 1 C at 1.31 Å", "O4 and O5": "1 C at 1.23 to 1.27 Å"}, "lowest_mixture_of_other_formulas": [{"formula": "C", "share_of_atoms": 0.39}, {"formula": "(NH4)4(CO3)(HCO3)2·H2O", "space_group": "Fmm2", "share_of_atoms": 0.233, "formation_energy_eV_per_atom": -0.915, "structure_is_from": "the Materials Project"}, {"formula": "H2O", "space_group": "R-3", "share_of_atoms": 0.226, "formation_energy_eV_per_atom": -1.067, "structure_is_from": "the Materials Project"}, {"formula": "(NH4)2CO3·H2O", "space_group": "Pnma", "share_of_atoms": 0.107, "formation_energy_eV_per_atom": -0.855, "structure_is_from": "OQMD"}, {"formula": "Co3O4", "space_group": "Fd-3m", "share_of_atoms": 0.044, "formation_energy_eV_per_atom": -1.409, "structure_is_from": "the Materials Project"}], "energy_above_that_mixture_meV_per_atom": 185}, "structure": {"cell": {"a": 6.819, "b": 8.277, "c": 8.916, "alpha": 104.71, "beta": 90.8, "gamma": 103.54}, "sites": [["N", "2i", 0.028, 0.8465, 0.153], ["H", "2i", 0.0715, 0.6732, 0.6242], ["H", "2i", 0.1131, 0.388, 0.9968], ["H", "2i", 0.1232, 0.554, 0.8029], ["H", "2i", 0.156, 0.0665, 0.3231], ["H", "2i", 0.1765, 0.9205, 0.5302], ["H", "2i", 0.3138, 0.863, 0.8867], ["H", "2i", 0.3081, 0.0237, 0.8248], ["H", "2i", 0.4292, 0.1843, 0.4366], ["H", "2i", 0.4458, 0.6626, 0.049], ["Co", "1a", 0, 0, 0], ["C", "2i", 0.0265, 0.5856, 0.509], ["C", "2i", 0.0278, 0.6683, 0.3836], ["C", "2i", 0.0489, 0.325, 0.8789], ["C", "2i", 0.0531, 0.417, 0.7693], ["C", "2i", 0.1038, 0.9282, 0.2992], ["C", "2i", 0.1099, 0.8459, 0.4152], ["C", "2i", 0.3863, 0.2872, 0.1799], ["C", "2i", 0.4491, 0.4028, 0.343], ["C", "2i", 0.4576, 0.3232, 0.4619], ["C", "2i", 0.4948, 0.5835, 0.383], ["C", "2i", 0.4965, 0.315, 0.7335], ["O", "2i", 0.2006, 0.2219, 0.1497], ["O", "2i", 0.2236, 0.9305, 0.8614], ["O", "2i", 0.4185, 0.5933, 0.1287], ["O", "2i", 0.4139, 0.1608, 0.7023], ["O", "2i", 0.4762, 0.7415, 0.9096]], "relaxed_in": "r²SCAN+rVV10", "before_relaxation": {"source": "a measured one from the Crystallography Open Database", "space_group": "P-1", "cell": {"a": 6.868, "b": 8.556, "c": 8.977, "alpha": 102.55, "beta": 93.59, "gamma": 104.5}, "sites": [["N", "2i", 0.0323, 0.8497, 0.1578], ["H", "2i", 0.0611, 0.6464, 0.6101], ["H", "2i", 0.0884, 0.373, 0.9772], ["H", "2i", 0.0965, 0.5243, 0.7962], ["H", "2i", 0.151, 0.0393, 0.3321], ["H", "2i", 0.1623, 0.8991, 0.5197], ["H", "2i", 0.2833, 0.882, 0.9137], ["H", "2i", 0.2864, 0.0186, 0.8401], ["H", "2i", 0.4271, 0.2152, 0.4483], ["H", "2i", 0.4413, 0.6426, 0.0593], ["Co", "1a", 0, 0, 0], ["C", "2i", 0.0256, 0.5818, 0.5098], ["C", "2i", 0.0307, 0.6691, 0.386], ["C", "2i", 0.0393, 0.3171, 0.8756], ["C", "2i", 0.0437, 0.4093, 0.7671], ["C", "2i", 0.1025, 0.924, 0.3053], ["C", "2i", 0.1075, 0.8406, 0.4198], ["C", "2i", 0.3885, 0.2882, 0.1859], ["C", "2i", 0.449, 0.4044, 0.3459], ["C", "2i", 0.456, 0.3305, 0.4687], ["C", "2i", 0.4956, 0.5785, 0.3793], ["C", "2i", 0.4972, 0.3232, 0.7405], ["O", "2i", 0.204, 0.2143, 0.1531], ["O", "2i", 0.228, 0.9388, 0.8722], ["O", "2i", 0.4174, 0.5865, 0.1227], ["O", "2i", 0.418, 0.1747, 0.7117], ["O", "2i", 0.4729, 0.7308, 0.8956]]}}, "measured": ["Measured at 298 K: a = 6.868 Å, b = 8.556 Å, c = 8.977 Å, α = 102.55°, β = 93.59° and γ = 104.50° (Acta Crystallographica E, 2006; COD 2209703). The relaxed volume is 4.6% smaller. In the measured cell, the relaxed fractional coordinates put every atom but H within 0.14 Å of its measured place, and every H within 0.37 Å. A measured place of H is often rough, above all where it was found with X-rays, which hardly see H and put it too near the atom that it is bonded to."], "notes_on_the_results": {"notes": ["DFT reaches this structure both by itself and after a learned potential has taken the relaxation's first steps. No distortion of lower symmetry was looked for, except any that an order of spins or orbitals brings, so the crystal may be unstable against one.", "Another state ties with parallel spins, which are shown by convention.", "The lowest orders that were compared lie within 1 meV per magnetic atom of each other, so in this method the crystal would order only below about 10 K, if at all, unless other pairs of spins couple more strongly.", "The strongest bonds, judged by their lengths, form layers, and the shortest contact between those is H–O at 1.54 Å. Between atoms other than H it is O–O at 2.55 Å.", "The magnetic order is undecided, since the lowest states are too close to rank with confidence.", "The band gap runs from the top of the valence bands at the zone-boundary point k = (0, 0.5, 0) in the minority spin to the bottom of the conduction bands at a point near k = (0.44, −0.13, 0.33) in the other. The least direct gap within one spin lies at a point near k = (0.46, −0.19, 0.33). Here k is in the reciprocal axes of the conventional cell."]}, "run_times": {"relaxation_and_ground_state": ["The learned potential PET-OMat, first guess at the structure, which DFT may not use (53 atoms): 23 s on 4 vCPUs (AMD EPYC).", "r²SCAN+rVV10 single point, 17 runs: from 8 s (53 atoms, 24 k-points, light settings) to 34 s (106 atoms, 12 k-points, spin-polarised, light settings) on 16 vCPUs (AMD EPYC), summing to 6.1 min.", "r²SCAN+rVV10 relaxation, 5 runs (spin-polarised): from 26 s (53 atoms, 24 k-points, 2 steps) to 91 s (106 atoms, 48 k-points, 2 steps) on 16 vCPUs (AMD EPYC), summing to 5.8 min.", "r²SCAN+rVV10 single point with band energies, 2 runs (53 atoms, 96 k-points, spin-polarised): 1.8 min (bands at 107 k-points) and 1.9 min (bands at 89 k-points) on 16 vCPUs (AMD EPYC).", "Together these used 4.2 vCPU-hours."]}}